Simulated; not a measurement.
{"formula": "Nb4Mn2Si5", "space_group": "Ibam", "property": "electric field gradients and quadrupole couplings", "method": {"name": "r²SCAN", "program": "dft", "known_error": "In our tests on 74 crystals, none a known magnet or with a U, 83 quadrupole couplings lay typically 10% from the measured ones, but small ones can be far off, and in four salts with nearly degenerate d orbitals Fe's Mössbauer splittings were mostly 1.6 to 3 times too large."}, "notes": ["The gradients are for atoms at rest. Vzz is the tensor's principal value of largest size. A coupling is the size of eQVzz/h, for the isotope's tabulated quadrupole moment Q (Stone, IAEA, INDC(NDS)-0833, 2021). A site's number counts its element's sites in the structure's order.", "The gradients are those of the magnetic state, whose order, uneven filling of the orbitals or slight distortion can give a site a gradient or an asymmetry that the structure's symmetry forbids. Where it makes a site's atoms differ, the largest is given. An NQR line leaves out the hyperfine field of that order, which would split it.", "The remaining notes are on the crystal's structure and ground state.", "r²SCAN can give a metal moments that are too large, or that the real one lacks, and can choose the wrong order."], "caution": "Some of these results are doubtful; see the notes after them.", "structure": {"cell": {"a": 7.91, "b": 16.14, "c": 4.986}, "sites": [["Nb", "8j", 0.1128, 0.1417, 0], ["Nb", "8j", 0.2438, 0.4368, 0], ["Mn", "8g", 0, 0.3062, 0.25], ["Si", "4a", 0, 0, 0.25], ["Si", "8j", 0.0814, 0.5704, 0], ["Si", "8j", 0.2045, 0.782, 0]], "relaxed_in": "r²SCAN", "starting_structure": "a calculated one from the Alexandria database"}, "values": {"sites": {"Nb1": {"Vzz_1e21_V_per_m2": -3.3, "asymmetry": 0.37, "Vzz_axis": "along c", "isotope": "93Nb", "quadrupole_coupling_size_MHz": 25.5, "highest_NQR_line_MHz": 4.2}, "Nb2": {"Vzz_1e21_V_per_m2": -6.75, "asymmetry": 0.25, "Vzz_axis": "at 22° to its shortest bond (to Si)", "isotope": "93Nb", "quadrupole_coupling_size_MHz": 52.2, "highest_NQR_line_MHz": 8.66}, "Mn": {"Vzz_1e21_V_per_m2": -5.21, "asymmetry": 0.71, "isotope": "55Mn", "quadrupole_coupling_size_MHz": 41.6, "highest_NQR_line_MHz": 11.5}, "Si1": {"Vzz_1e21_V_per_m2": -3.83, "asymmetry": 0.86}, "Si2": {"Vzz_1e21_V_per_m2": -4.31, "asymmetry": 0.58}, "Si3": {"Vzz_1e21_V_per_m2": 3.66, "asymmetry": 0.97}}}, "ground_state": {"method": "r²SCAN", "program": "dft", "energy_above_hull_meV_per_atom": 23, "magnetic_order": "antiferromagnetic"}, "notes_on_the_results": {"notes": ["By Löwdin's projections, Nb1's d orbitals hold 4.41 electrons, and dxy + dx²−y² − (dxz + dyz)/2 − dz² is +0.01, with z along the axis of Vzz; Nb2's d orbitals hold 4.59 electrons, and dxy + dx²−y² − (dxz + dyz)/2 − dz² is −0.19, with z along the axis of Vzz. These counts move charge from anions to cations, so they compare only between sites with like neighbours, and to about 0.03 electron. A positive imbalance makes Vzz more positive, but uneven p orbitals, which aren't counted, often outweigh it.", "At Mn, Si1, Si2 and Si3, a coarser mesh of k-points may change the gradient by up to a quarter, or by 0.04 × 10²¹ V/m² where it is small.", "Where the asymmetry is near 1, Vzz's sign and axis say little."]}, "run_times": {"this_property": ["r²SCAN single point with electric field gradients, 2 runs (22 atoms, spin-polarised): 81 s (320 k-points) and 2.1 min (648 k-points) on 16 vCPUs (AMD EPYC).", "r²SCAN single point (22 atoms, 320 k-points, spin-polarised): 2.1 min on 16 vCPUs (AMD EPYC).", "Together these used 89 vCPU-minutes."]}}